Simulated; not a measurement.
{"formula": "CrV2S6", "space_group": "P2/c", "property": "electric field gradients and quadrupole couplings", "method": {"name": "r²SCAN+rVV10", "program": "dft", "known_error": "In our tests on 74 crystals, none a known magnet or with a U, 83 quadrupole couplings lay typically 10% from the measured ones, but small ones can be far off, and in four salts with nearly degenerate d orbitals Fe's Mössbauer splittings were mostly 1.6 to 3 times too large."}, "notes": ["The gradients are for atoms at rest. Vzz is the tensor's principal value of largest size. A coupling is the size of eQVzz/h, for the isotope's tabulated quadrupole moment Q (Stone, IAEA, INDC(NDS)-0833, 2021). A site's number counts its element's sites in the structure's order.", "The gradients are those of the magnetic state, whose order, uneven filling of the orbitals or slight distortion can give a site a gradient or an asymmetry that the structure's symmetry forbids. Where it makes a site's atoms differ, the largest is given. An NQR line leaves out the hyperfine field of that order, which would split it.", "The remaining notes are on the crystal's structure and ground state.", "r²SCAN+rVV10 can choose the wrong magnetic order, or give one to a crystal that really has none."], "caution": "Some of these results are doubtful; see the notes after them.", "values": {"sites": {"Cr": {"Vzz_1e21_V_per_m2": -2.97, "asymmetry": 0.98, "isotope": "53Cr", "quadrupole_coupling_size_MHz": 10.8, "highest_NQR_line_MHz": 6.19}, "V": {"Vzz_1e21_V_per_m2": -4.12, "asymmetry": 0.85, "Vzz_axis": "at 52° to its shortest bond (to S)", "isotope": "51V", "quadrupole_coupling_size_MHz": 5.18, "highest_NQR_line_MHz": 1.02}, "S1": {"Vzz_1e21_V_per_m2": -5.73, "asymmetry": 0.43, "isotope": "33S", "quadrupole_coupling_size_MHz": 9.62, "highest_NQR_line_MHz": 4.96}, "S2": {"Vzz_1e21_V_per_m2": -3.81, "asymmetry": 0.89, "isotope": "33S", "quadrupole_coupling_size_MHz": 6.4, "highest_NQR_line_MHz": 3.6}, "S3": {"Vzz_1e21_V_per_m2": -5.1, "asymmetry": 0.57, "isotope": "33S", "quadrupole_coupling_size_MHz": 8.56, "highest_NQR_line_MHz": 4.51}}}, "structure": {"cell": {"a": 7.074, "b": 3.262, "c": 15.059, "beta": 109.26}, "sites": [["Cr", "2e", 0, 0.2451, 0.25], ["V", "4g", 0.3294, 0.3303, 0.912], ["S", "4g", 0.0884, 0.2416, 0.4157], ["S", "4g", 0.2441, 0.2571, 0.7524], ["S", "4g", 0.4243, 0.2343, 0.0801]], "relaxed_in": "r²SCAN+rVV10", "starting_structure": "a calculated one from the Alexandria database"}, "ground_state": {"method": "r²SCAN+rVV10", "program": "dft", "energy_above_hull_meV_per_atom": 61, "magnetic_order": "antiferromagnetic"}, "notes_on_the_results": {"notes": ["By Löwdin's projections, V's d orbitals hold 3.72 electrons, and dxy + dx²−y² − (dxz + dyz)/2 − dz² is −0.16, with z along the axis of Vzz. These counts move charge from anions to cations, so they compare only between sites with like neighbours, and to about 0.03 electron. A positive imbalance makes Vzz more positive, but uneven p orbitals, which aren't counted, often outweigh it.", "Where the asymmetry is near 1, Vzz's sign and axis say little.", "The remaining notes are on the crystal's structure and ground state.", "The crystal's relaxation began in space group C2/m with 9 atoms in the primitive cell, and didn't keep that symmetry.", "The pattern of the opposed spins is in doubt, since the order that was lowest in rougher runs seems to lack a change of structure by which the ground state gained.", "Against the structure on which the magnetic orders were first compared, the lowest one's relaxation strains the crystal by up to 1.7% and shifts atoms by up to 0.27 Å.", "Calculated moments can open a gap as narrow as this crystal's in one that is really a metal, as r²SCAN's do in TaSe₂, though a real gap may also be wider."]}, "run_times": {"this_property": ["r²SCAN+rVV10 single point with electric field gradients (36 atoms, 192 k-points, spin-polarised): 2.2 min on 16 vCPUs (AMD EPYC).", "r²SCAN+rVV10 single point (36 atoms, 192 k-points, spin-polarised): 3.1 min on 16 vCPUs (AMD EPYC).", "Together these used 86 vCPU-minutes."]}}